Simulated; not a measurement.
{"material": "amorphous Zr₀.₆Ti₀.₄O₂ on GaN", "family": "amorphous insulators on GaN and silicon carbide", "design": {"channel": "GaN", "host": "Zr", "guest": "Ti", "share": 0.4, "nitrogen": 0}, "what": "one periodic stack of amorphous Zr₀.₆Ti₀.₄O₂ and GaN(0001), with two interfaces", "formula": "Ga120Ti14Zr21H18N120O79", "method": "Quenched from the melt with the learned potential PET-MAD, and partly relaxed in r²SCAN with the channel's inner planes held. The barriers use this stack's line-up, HSE06 edges for the channel, and dielectric-dependent PBE0 edges for the vibrating glass. The channel is two mirrored halves, whose backs are capped with hydrogen and face each other across a gap.", "check_against_measurements": {"summary": "Barriers for holes were compared with 18 photoemission values from three groups, mostly of simple oxides on GaN. A change of insulator within one group's values was 0.63 eV off, against 1.03 eV for predicting no change, but among the metal oxides alone it was hardly better than predicting no change. Barriers for electrons failed the same check (1.6 eV off, no better than no change), and oxynitrides, the interface's own dipole and the other properties are unchecked.", "properties": {"barrier for holes": {"bar": "missed, with an error in a change of 0.63 eV, where 0.5 was allowed and predicting no change gives 1.03", "least_change_taken_as_resolved": "0.65 eV"}}, "failed": {"barrier for electrons": "an error in a change of 1.63 eV, against a bar of 0.50 and 1.60 for predicting no change"}}, "known_limit": "Against 12 measured cases on GaN and SiC, ten of this method's conduction edges were within about 0.8 eV, as often high as low. MgO's was about 3 eV too low, and that of an oxide of Al and Ti 1.5 eV too high. So a change in the barrier for electrons between insulators was no better than predicting none.", "caveats": ["By our own rule, a cell is partly crystallised if its cations' strongest Bragg peak is over half a perfect crystal's. Glassy ones have 0.15 to 0.4 of it, and some lie between.", "The hybrid's gaps of these glasses can miss those of real films by about 2 eV either way. Silica's is 9.9 eV against a measured 8.9 (Afanas'ev and Stesmans, 2000), and MgO's barriers on GaN are 2.3 eV for holes and 0.1 for electrons, against a measured 1.2 and 2.8 (Supardan and colleagues, 2019)."], "against_photoemission": "This very pair wasn't compared. In the check's ZrO₂ on GaN, the insulator's conduction edge over the channel's valence edge is 0.32 eV below one group's measured value, and the barrier for holes is 0.75 eV above one group's measured value. This design may miss by another amount.", "quench_ps": 13.8, "partly_crystallised": false, "strongest_bragg_peak_of_the_cations": 0.256, "barriers_ev": {"electrons": 0.586, "holes": 1.243}, "r2scan_gap_at_one_k_point_ev": 2.135, "largest_force_left_ev_angstrom": 0.103, "structure_from_learned_potential": {"lattice_angstrom": [[9.567, 5.524, 0.0], [-9.567, 5.524, 0.0], [0.0, 0.0, 44.501]], "sites_fractional": [["Ga", 0.9999, 0.4994, 0.6321], ["Ga", 0.1614, 0.8308, 0.6289], ["Ga", 0.9968, 0.9984, 0.6286], ["Ga", 0.1635, 0.3323, 0.6284], ["Ga", 0.3371, 0.671, 0.6329], ["Ga", 0.33, 0.168, 0.6288], ["Ga", 0.4984, 0.5011, 0.6278], ["Ga", 0.6671, 0.8372, 0.6321], ["Ga", 0.4943, 0.0037, 0.6305], ["Ga", 0.6643, 0.3349, 0.6313], ["Ga", 0.8316, 0.6666, 0.6308], ["Ga", 0.8247, 0.165, 0.6303], ["N", 0.1686, 0.6658, 0.6169], ["N", 0.3268, 0.9991, 0.6153], ["N", 0.1623, 0.1655, 0.6149], ["N", 0.3316, 0.5033, 0.6158], ["N", 0.501, 0.8386, 0.6173], ["N", 0.4988, 0.3335, 0.6153], ["N", 0.6662, 0.6696, 0.6163], ["N", 0.8303, 0.0018, 0.616], ["N", 0.6604, 0.1685, 0.6153], ["N", 0.8332, 0.5, 0.6169], ["N", 0.9958, 0.8302, 0.6149], ["N", 0.9946, 0.3313, 0.6166], ["Ga", 0.1673, 0.666, 0.5728], ["Ga", 0.3328, 0.9998, 0.5719], ["Ga", 0.1661, 0.1663, 0.5715], ["Ga", 0.3331, 0.5012, 0.572], ["Ga", 0.5002, 0.834, 0.573], ["Ga", 0.5005, 0.333, 0.5718], ["Ga", 0.6675, 0.6679, 0.5723], ["Ga", 0.8323, 0.0001, 0.5723], ["Ga", 0.6656, 0.167, 0.5721], ["Ga", 0.8334, 0.4998, 0.5728], ["Ga", 0.9994, 0.8325, 0.5717], ["Ga", 0.9986, 0.333, 0.5725], ["N", 0.0, 0.5, 0.5578], ["N", 0.1667, 0.8333, 0.5578], ["N", 0.0, 0.0, 0.5578], ["N", 0.1667, 0.3333, 0.5578], ["N", 0.3333, 0.6667, 0.5578], ["N", 0.3333, 0.1667, 0.5578], ["N", 0.5, 0.5, 0.5578], ["N", 0.6667, 0.8333, 0.5578], ["N", 0.5, 0.0, 0.5578], ["N", 0.6667, 0.3333, 0.5578], ["N", 0.8333, 0.6667, 0.5578], ["N", 0.8333, 0.1667, 0.5578], ["Ga", 0.0, 0.5, 0.5138], ["Ga", 0.1667, 0.8333, 0.5138], ["Ga", 0.0, 0.0, 0.5138], ["Ga", 0.1667, 0.3333, 0.5138], ["Ga", 0.3333, 0.6667, 0.5138], ["Ga", 0.3333, 0.1667, 0.5138], ["Ga", 0.5, 0.5, 0.5138], ["Ga", 0.6667, 0.8333, 0.5138], ["Ga", 0.5, 0.0, 0.5138], ["Ga", 0.6667, 0.3333, 0.5138], ["Ga", 0.8333, 0.6667, 0.5138], ["Ga", 0.8333, 0.1667, 0.5138], ["N", 0.1667, 0.6667, 0.4994], ["N", 0.3333, 1.0, 0.4994], ["N", 0.1667, 0.1667, 0.4994], ["N", 0.3333, 0.5, 0.4994], ["N", 0.5, 0.8333, 0.4994], ["N", 0.5, 0.3333, 0.4994], ["N", 0.6667, 0.6667, 0.4994], ["N", 0.8333, 1.0, 0.4994], ["N", 0.6667, 0.1667, 0.4994], ["N", 0.8333, 0.5, 0.4994], ["N", 0.0, 0.8333, 0.4994], ["N", 1.0, 0.3333, 0.4994], ["Ga", 0.1667, 0.6667, 0.4554], ["Ga", 0.3333, 1.0, 0.4554], ["Ga", 0.1667, 0.1667, 0.4554], ["Ga", 0.3333, 0.5, 0.4554], ["Ga", 0.5, 0.8333, 0.4554], ["Ga", 0.5, 0.3333, 0.4554], ["Ga", 0.6667, 0.6667, 0.4554], ["Ga", 0.8333, 1.0, 0.4554], ["Ga", 0.6667, 0.1667, 0.4554], ["Ga", 0.8333, 0.5, 0.4554], ["Ga", 0.0, 0.8333, 0.4554], ["Ga", 1.0, 0.3333, 0.4554], ["N", 0.0, 0.5, 0.441], ["N", 0.1667, 0.8333, 0.441], ["N", 0.0, 0.0, 0.441], ["N", 0.1667, 0.3333, 0.441], ["N", 0.3333, 0.6667, 0.441], ["N", 0.3333, 0.1667, 0.441], ["N", 0.5, 0.5, 0.441], ["N", 0.6667, 0.8333, 0.441], ["N", 0.5, 0.0, 0.441], ["N", 0.6667, 0.3333, 0.441], ["N", 0.8333, 0.6667, 0.441], ["N", 0.8333, 0.1667, 0.441], ["Ga", 0.0, 0.5, 0.397], ["Ga", 0.1667, 0.8333, 0.397], ["Ga", 0.0, 0.0, 0.397], ["Ga", 0.1667, 0.3333, 0.397], ["Ga", 0.3333, 0.6667, 0.397], ["Ga", 0.3333, 0.1667, 0.397], ["Ga", 0.5, 0.5, 0.397], ["Ga", 0.6667, 0.8333, 0.397], ["Ga", 0.5, 0.0, 0.397], ["Ga", 0.6667, 0.3333, 0.397], ["Ga", 0.8333, 0.6667, 0.397], ["Ga", 0.8333, 0.1667, 0.397], ["N", 0.1667, 0.6667, 0.3827], ["N", 0.3333, 1.0, 0.3827], ["N", 0.1667, 0.1667, 0.3827], ["N", 0.3333, 0.5, 0.3827], ["N", 0.5, 0.8333, 0.3827], ["N", 0.5, 0.3333, 0.3827], ["N", 0.6667, 0.6667, 0.3827], ["N", 0.8333, 1.0, 0.3827], ["N", 0.6667, 0.1667, 0.3827], ["N", 0.8333, 0.5, 0.3827], ["N", 0.0, 0.8333, 0.3827], ["N", 1.0, 0.3333, 0.3827], ["H", 0.3333, 1.0, 0.3597], ["H", 0.1667, 0.1667, 0.3597], ["H", 0.3333, 0.5, 0.3597], ["H", 0.5, 0.8333, 0.3597], ["H", 0.6667, 0.6667, 0.3597], ["H", 0.6667, 0.1667, 0.3597], ["H", 0.8333, 0.5, 0.3597], ["H", 0.0, 0.8333, 0.3597], ["H", 1.0, 0.3333, 0.3597], ["Ga", 0.0023, 0.5004, 0.9992], ["Ga", 0.1696, 0.8347, 0.0009], ["Ga", 0.0002, 0.9991, 0.0011], ["Ga", 0.1708, 0.3364, 0.0014], ["Ga", 0.3359, 0.6665, 0.9986], ["Ga", 0.3362, 0.1687, 0.001], ["Ga", 0.5042, 0.4999, 0.0002], ["Ga", 0.6678, 0.8297, 0.0012], ["Ga", 0.5016, 0.0004, 0.9995], ["Ga", 0.6643, 0.3292, 0.9997], ["Ga", 0.8354, 0.6674, 0.9989], ["Ga", 0.8349, 0.1665, 0.9984], ["N", 0.1701, 0.6665, 0.0142], ["N", 0.3358, 0.0012, 0.0143], ["N", 0.1675, 0.1669, 0.0146], ["N", 0.3384, 0.5029, 0.0144], ["N", 0.5006, 0.8326, 0.014], ["N", 0.5013, 0.3331, 0.0153], ["N", 0.6707, 0.6655, 0.015], ["N", 0.8337, 0.0003, 0.0142], ["N", 0.6692, 0.1648, 0.0141], ["N", 0.833, 0.4983, 0.0128], ["N", 0.0013, 0.8333, 0.0147], ["N", 0.0007, 0.3336, 0.0138], ["Ga", 0.1675, 0.6664, 0.058], ["Ga", 0.3339, 0.0002, 0.0583], ["Ga", 0.1669, 0.1666, 0.0585], ["Ga", 0.3347, 0.5011, 0.0582], ["Ga", 0.4996, 0.833, 0.058], ["Ga", 0.5004, 0.3335, 0.0586], ["Ga", 0.6675, 0.6663, 0.0584], ["Ga", 0.8333, 0.0005, 0.0582], ["Ga", 0.6672, 0.1662, 0.0579], ["Ga", 0.8332, 0.4998, 0.0575], ["Ga", 0.9999, 0.833, 0.0584], ["Ga", 0.9996, 0.3332, 0.0579], ["N", 0.0, 0.5, 0.0727], ["N", 0.1667, 0.8333, 0.0727], ["N", 0.0, 0.0, 0.0727], ["N", 0.1667, 0.3333, 0.0727], ["N", 0.3333, 0.6667, 0.0727], ["N", 0.3333, 0.1667, 0.0727], ["N", 0.5, 0.5, 0.0727], ["N", 0.6667, 0.8333, 0.0727], ["N", 0.5, 0.0, 0.0727], ["N", 0.6667, 0.3333, 0.0727], ["N", 0.8333, 0.6667, 0.0727], ["N", 0.8333, 0.1667, 0.0727], ["Ga", 0.0, 0.5, 0.1167], ["Ga", 0.1667, 0.8333, 0.1167], ["Ga", 0.0, 0.0, 0.1167], ["Ga", 0.1667, 0.3333, 0.1167], ["Ga", 0.3333, 0.6667, 0.1167], ["Ga", 0.3333, 0.1667, 0.1167], ["Ga", 0.5, 0.5, 0.1167], ["Ga", 0.6667, 0.8333, 0.1167], ["Ga", 0.5, 0.0, 0.1167], ["Ga", 0.6667, 0.3333, 0.1167], ["Ga", 0.8333, 0.6667, 0.1167], ["Ga", 0.8333, 0.1667, 0.1167], ["N", 0.1667, 0.6667, 0.1311], ["N", 0.3333, 1.0, 0.1311], ["N", 0.1667, 0.1667, 0.1311], ["N", 0.3333, 0.5, 0.1311], ["N", 0.5, 0.8333, 0.1311], ["N", 0.5, 0.3333, 0.1311], ["N", 0.6667, 0.6667, 0.1311], ["N", 0.8333, 1.0, 0.1311], ["N", 0.6667, 0.1667, 0.1311], ["N", 0.8333, 0.5, 0.1311], ["N", 0.0, 0.8333, 0.1311], ["N", 1.0, 0.3333, 0.1311], ["Ga", 0.1667, 0.6667, 0.1751], ["Ga", 0.3333, 1.0, 0.1751], ["Ga", 0.1667, 0.1667, 0.1751], ["Ga", 0.3333, 0.5, 0.1751], ["Ga", 0.5, 0.8333, 0.1751], ["Ga", 0.5, 0.3333, 0.1751], ["Ga", 0.6667, 0.6667, 0.1751], ["Ga", 0.8333, 1.0, 0.1751], ["Ga", 0.6667, 0.1667, 0.1751], ["Ga", 0.8333, 0.5, 0.1751], ["Ga", 0.0, 0.8333, 0.1751], ["Ga", 1.0, 0.3333, 0.1751], ["N", 0.0, 0.5, 0.1895], ["N", 0.1667, 0.8333, 0.1895], ["N", 0.0, 0.0, 0.1895], ["N", 0.1667, 0.3333, 0.1895], ["N", 0.3333, 0.6667, 0.1895], ["N", 0.3333, 0.1667, 0.1895], ["N", 0.5, 0.5, 0.1895], ["N", 0.6667, 0.8333, 0.1895], ["N", 0.5, 0.0, 0.1895], ["N", 0.6667, 0.3333, 0.1895], ["N", 0.8333, 0.6667, 0.1895], ["N", 0.8333, 0.1667, 0.1895], ["Ga", 0.0, 0.5, 0.2334], ["Ga", 0.1667, 0.8333, 0.2334], ["Ga", 0.0, 0.0, 0.2334], ["Ga", 0.1667, 0.3333, 0.2334], ["Ga", 0.3333, 0.6667, 0.2334], ["Ga", 0.3333, 0.1667, 0.2334], ["Ga", 0.5, 0.5, 0.2334], ["Ga", 0.6667, 0.8333, 0.2334], ["Ga", 0.5, 0.0, 0.2334], ["Ga", 0.6667, 0.3333, 0.2334], ["Ga", 0.8333, 0.6667, 0.2334], ["Ga", 0.8333, 0.1667, 0.2334], ["N", 0.1667, 0.6667, 0.2478], ["N", 0.3333, 1.0, 0.2478], ["N", 0.1667, 0.1667, 0.2478], ["N", 0.3333, 0.5, 0.2478], ["N", 0.5, 0.8333, 0.2478], ["N", 0.5, 0.3333, 0.2478], ["N", 0.6667, 0.6667, 0.2478], ["N", 0.8333, 1.0, 0.2478], ["N", 0.6667, 0.1667, 0.2478], ["N", 0.8333, 0.5, 0.2478], ["N", 0.0, 0.8333, 0.2478], ["N", 1.0, 0.3333, 0.2478], ["H", 0.3333, 1.0, 0.2708], ["H", 0.1667, 0.1667, 0.2708], ["H", 0.3333, 0.5, 0.2708], ["H", 0.5, 0.8333, 0.2708], ["H", 0.6667, 0.6667, 0.2708], ["H", 0.6667, 0.1667, 0.2708], ["H", 0.8333, 0.5, 0.2708], ["H", 0.0, 0.8333, 0.2708], ["H", 1.0, 0.3333, 0.2708], ["O", 0.8446, 0.1715, 0.9566], ["Zr", 0.8301, 0.1323, 0.7435], ["Zr", 0.4154, 0.2385, 0.7574], ["O", 0.1879, 0.3443, 0.96], ["Zr", 0.7602, 0.1259, 0.816], ["O", 0.4896, 0.3545, 0.7167], ["Ti", 0.8681, 0.1289, 0.9198], ["O", 0.8266, 0.6555, 0.673], ["O", 0.6604, 0.3355, 0.6735], ["O", 0.205, 0.2057, 0.7738], ["O", 0.3274, 0.849, 0.7838], ["O", 0.7718, 0.1516, 0.6701], ["O", 0.9814, 0.0241, 0.9033], ["Ti", 0.6484, 0.172, 0.6919], ["Zr", 0.6887, 0.2851, 0.8771], ["O", 0.9919, 0.8724, 0.8394], ["O", 0.3107, 0.1727, 0.6701], ["O", 0.4898, 0.9837, 0.9578], ["Ti", 0.0282, 0.6824, 0.9393], ["O", 0.3063, 0.4599, 0.7155], ["O", 0.6262, 0.2807, 0.9599], ["Zr", 0.4124, 0.7002, 0.802], ["O", 0.1669, 0.8241, 0.8673], ["Ti", 0.4931, 0.1931, 0.9334], ["O", 0.7416, 0.6485, 0.8411], ["O", 0.4184, 0.2913, 0.8058], ["O", 0.0231, 0.5103, 0.6733], ["O", 0.6782, 0.831, 0.6738], ["O", 0.6765, 0.6691, 0.9067], ["Zr", 0.8293, 0.8293, 0.9287], ["O", 0.1508, 0.8286, 0.6707], ["O", 0.5518, 0.3494, 0.9072], ["Zr", 0.8203, 0.8595, 0.8152], ["O", 0.8707, 0.3195, 0.8384], ["O", 0.1568, 0.8227, 0.9594], ["O", 0.4242, 0.7506, 0.7506], ["O", 0.8774, 0.9895, 0.7236], ["O", 0.4961, 0.4807, 0.6694], ["O", 0.9745, 0.8212, 0.7214], ["Ti", 0.2493, 0.7084, 0.8762], ["O", 0.3496, 0.6658, 0.956], ["O", 0.9693, 0.9601, 0.6687], ["Ti", 0.4906, 0.9654, 0.7542], ["O", 0.1355, 0.651, 0.9111], ["O", 0.312, 0.7399, 0.8349], ["O", 0.1091, 0.9027, 0.7833], ["O", 0.4773, 0.122, 0.7834], ["O", 0.8404, 0.2254, 0.8898], ["O", 0.6482, 0.6598, 0.7146], ["Zr", 0.1609, 0.165, 0.9363], ["O", 0.419, 0.5179, 0.8111], ["Zr", 0.0329, 0.3028, 0.8647], ["Zr", 0.1238, 0.0041, 0.8743], ["Zr", 0.0262, 0.6728, 0.7016], ["O", 0.179, 0.3372, 0.6696], ["Zr", 0.9109, 0.6649, 0.8642], ["O", 0.2924, 0.043, 0.8367], ["O", 0.8134, 0.5321, 0.7221], ["O", 0.0222, 0.5238, 0.9577], ["O", 0.5921, 0.3411, 0.8434], ["O", 0.7234, 0.9496, 0.9139], ["O", 0.1692, 0.5009, 0.8774], ["O", 0.8649, 0.6922, 0.9571], ["Ti", 0.1279, 0.4237, 0.7014], ["O", 0.7432, 0.2345, 0.7264], ["O", 0.4602, 0.0926, 0.7285], ["O", 0.1118, 0.3805, 0.8222], ["Zr", 0.5133, 0.745, 0.7062], ["Ti", 0.8488, 0.854, 0.696], ["O", 0.6148, 0.8111, 0.8113], ["Zr", 0.0531, 0.9938, 0.7535], ["Ti", 0.8089, 0.5635, 0.7652], ["Zr", 0.2967, 0.0054, 0.6973], ["O", 0.0236, 0.6324, 0.8294], ["O", 0.6615, 0.8105, 0.96], ["Ti", 0.4689, 0.1617, 0.8237], ["O", 0.3307, 0.17, 0.959], ["O", 0.8525, 0.0448, 0.8377], ["Ti", 0.6634, 0.5134, 0.6995], ["O", 0.0133, 0.2817, 0.7231], ["O", 0.9983, 0.0069, 0.9589], ["O", 0.4705, 0.0329, 0.6712], ["O", 0.2361, 0.1132, 0.7262], ["O", 0.5909, 0.9545, 0.7189], ["O", 0.2637, 0.1152, 0.9046], ["O", 0.8912, 0.2598, 0.7817], ["Zr", 0.6048, 0.4915, 0.8126], ["O", 0.0737, 0.2764, 0.9111], ["O", 0.5604, 0.1257, 0.9044], ["Zr", 0.2028, 0.4977, 0.9278], ["Zr", 0.5231, 0.8512, 0.9352], ["O", 0.4076, 0.7796, 0.8967], ["Ti", 0.2024, 0.6921, 0.7555], ["Zr", 0.989, 0.4607, 0.802], ["O", 0.3778, 0.6921, 0.6738], ["Zr", 0.1806, 0.839, 0.8185], ["O", 0.1389, 0.5807, 0.7214], ["O", 0.6523, 0.0292, 0.775], ["O", 0.7795, 0.691, 0.7838], ["O", 0.3641, 0.4818, 0.9121], ["O", 0.2, 0.5664, 0.7832], ["O", 0.5961, 0.4383, 0.7673], ["Ti", 0.3477, 0.3478, 0.6915], ["O", 0.5349, 0.4972, 0.96], ["O", 0.9709, 0.7838, 0.9037], ["O", 0.905, 0.9976, 0.7807], ["O", 0.7919, 0.4543, 0.797], ["Ti", 0.5346, 0.5021, 0.9208], ["O", 0.8323, 0.4855, 0.8842], ["O", 0.1502, 0.1964, 0.8514], ["Zr", 0.2391, 0.3055, 0.8126], ["O", 0.5965, 0.1135, 0.8397], ["O", 0.2186, 0.8319, 0.7258], ["O", 0.0102, 0.6198, 0.7662]]}, "structure_after_r2scan": {"lattice_angstrom": [[9.567, 5.524, 0.0], [-9.567, 5.524, 0.0], [0.0, 0.0, 44.501]], "sites_fractional": [["Ga", 0.0016, 0.5008, 0.6325], ["Ga", 0.162, 0.8314, 0.6295], ["Ga", 0.9966, 0.9983, 0.6294], ["Ga", 0.1653, 0.3332, 0.6284], ["Ga", 0.3372, 0.6706, 0.6321], ["Ga", 0.3305, 0.1688, 0.6291], ["Ga", 0.5001, 0.5023, 0.6272], ["Ga", 0.6673, 0.8367, 0.6326], ["Ga", 0.4947, 0.004, 0.63], ["Ga", 0.6653, 0.3355, 0.631], ["Ga", 0.8323, 0.6673, 0.631], ["Ga", 0.8254, 0.1649, 0.6305], ["N", 0.1686, 0.6669, 0.6169], ["N", 0.3267, 0.9998, 0.6155], ["N", 0.1624, 0.1655, 0.6153], ["N", 0.3329, 0.5032, 0.6154], ["N", 0.502, 0.8389, 0.6173], ["N", 0.4993, 0.3338, 0.6153], ["N", 0.6676, 0.6707, 0.6162], ["N", 0.8305, 0.0013, 0.6163], ["N", 0.6618, 0.1691, 0.6153], ["N", 0.8349, 0.5011, 0.6172], ["N", 0.9966, 0.8312, 0.6154], ["N", 0.9959, 0.3323, 0.6171], ["Ga", 0.1672, 0.6664, 0.5727], ["Ga", 0.3325, 0.9998, 0.5719], ["Ga", 0.1659, 0.1661, 0.5717], ["Ga", 0.3333, 0.5011, 0.5718], ["Ga", 0.5007, 0.8341, 0.5729], ["Ga", 0.5004, 0.3329, 0.5717], ["Ga", 0.6678, 0.6683, 0.5722], ["Ga", 0.8324, 1.0, 0.5725], ["Ga", 0.6659, 0.1671, 0.5721], ["Ga", 0.8338, 0.5002, 0.5729], ["Ga", 0.9995, 0.8327, 0.5719], ["Ga", 0.9988, 0.3333, 0.5726], ["N", 0.0, 0.5, 0.5578], ["N", 0.1667, 0.8333, 0.5578], ["N", 0.0, 0.0, 0.5578], ["N", 0.1667, 0.3333, 0.5578], ["N", 0.3333, 0.6667, 0.5578], ["N", 0.3333, 0.1667, 0.5578], ["N", 0.5, 0.5, 0.5578], ["N", 0.6667, 0.8333, 0.5578], ["N", 0.5, 0.0, 0.5578], ["N", 0.6667, 0.3333, 0.5578], ["N", 0.8333, 0.6667, 0.5578], ["N", 0.8333, 0.1667, 0.5578], ["Ga", 0.0, 0.5, 0.5138], ["Ga", 0.1667, 0.8333, 0.5138], ["Ga", 0.0, 0.0, 0.5138], ["Ga", 0.1667, 0.3333, 0.5138], ["Ga", 0.3333, 0.6667, 0.5138], ["Ga", 0.3333, 0.1667, 0.5138], ["Ga", 0.5, 0.5, 0.5138], ["Ga", 0.6667, 0.8333, 0.5138], ["Ga", 0.5, 0.0, 0.5138], ["Ga", 0.6667, 0.3333, 0.5138], ["Ga", 0.8333, 0.6667, 0.5138], ["Ga", 0.8333, 0.1667, 0.5138], ["N", 0.1667, 0.6667, 0.4994], ["N", 0.3333, 1.0, 0.4994], ["N", 0.1667, 0.1667, 0.4994], ["N", 0.3333, 0.5, 0.4994], ["N", 0.5, 0.8333, 0.4994], ["N", 0.5, 0.3333, 0.4994], ["N", 0.6667, 0.6667, 0.4994], ["N", 0.8333, 1.0, 0.4994], ["N", 0.6667, 0.1667, 0.4994], ["N", 0.8333, 0.5, 0.4994], ["N", 0.0, 0.8333, 0.4994], ["N", 1.0, 0.3333, 0.4994], ["Ga", 0.1667, 0.6667, 0.4554], ["Ga", 0.3333, 1.0, 0.4554], ["Ga", 0.1667, 0.1667, 0.4554], ["Ga", 0.3333, 0.5, 0.4554], ["Ga", 0.5, 0.8333, 0.4554], ["Ga", 0.5, 0.3333, 0.4554], ["Ga", 0.6667, 0.6667, 0.4554], ["Ga", 0.8333, 1.0, 0.4554], ["Ga", 0.6667, 0.1667, 0.4554], ["Ga", 0.8333, 0.5, 0.4554], ["Ga", 0.0, 0.8333, 0.4554], ["Ga", 1.0, 0.3333, 0.4554], ["N", 0.0, 0.5, 0.441], ["N", 0.1667, 0.8333, 0.441], ["N", 0.0, 0.0, 0.441], ["N", 0.1667, 0.3333, 0.441], ["N", 0.3333, 0.6667, 0.441], ["N", 0.3333, 0.1667, 0.441], ["N", 0.5, 0.5, 0.441], ["N", 0.6667, 0.8333, 0.441], ["N", 0.5, 0.0, 0.441], ["N", 0.6667, 0.3333, 0.441], ["N", 0.8333, 0.6667, 0.441], ["N", 0.8333, 0.1667, 0.441], ["Ga", 0.0, 0.5, 0.397], ["Ga", 0.1667, 0.8333, 0.397], ["Ga", 0.0, 0.0, 0.397], ["Ga", 0.1667, 0.3333, 0.397], ["Ga", 0.3333, 0.6667, 0.397], ["Ga", 0.3333, 0.1667, 0.397], ["Ga", 0.5, 0.5, 0.397], ["Ga", 0.6667, 0.8333, 0.397], ["Ga", 0.5, 0.0, 0.397], ["Ga", 0.6667, 0.3333, 0.397], ["Ga", 0.8333, 0.6667, 0.397], ["Ga", 0.8333, 0.1667, 0.397], ["N", 0.1667, 0.6667, 0.3827], ["N", 0.3333, 1.0, 0.3827], ["N", 0.1667, 0.1667, 0.3827], ["N", 0.3333, 0.5, 0.3827], ["N", 0.5, 0.8333, 0.3827], ["N", 0.5, 0.3333, 0.3827], ["N", 0.6667, 0.6667, 0.3827], ["N", 0.8333, 1.0, 0.3827], ["N", 0.6667, 0.1667, 0.3827], ["N", 0.8333, 0.5, 0.3827], ["N", 0.0, 0.8333, 0.3827], ["N", 1.0, 0.3333, 0.3827], ["H", 0.3333, 1.0, 0.3597], ["H", 0.1667, 0.1667, 0.3597], ["H", 0.3333, 0.5, 0.3597], ["H", 0.5, 0.8333, 0.3597], ["H", 0.6667, 0.6667, 0.3597], ["H", 0.6667, 0.1667, 0.3597], ["H", 0.8333, 0.5, 0.3597], ["H", 0.0, 0.8333, 0.3597], ["H", 1.0, 0.3333, 0.3597], ["Ga", 0.0022, 0.4991, 0.9993], ["Ga", 0.169, 0.834, 0.0007], ["Ga", 0.0001, 0.0003, 0.0011], ["Ga", 0.1698, 0.3346, 0.001], ["Ga", 0.3369, 0.6655, 0.9985], ["Ga", 0.3367, 0.1678, 0.0004], ["Ga", 0.5041, 0.4995, 0.0006], ["Ga", 0.6697, 0.8307, 0.0024], ["Ga", 0.5042, 0.9974, 0.9987], ["Ga", 0.6617, 0.3268, 0.999], ["Ga", 0.8351, 0.6672, 0.9999], ["Ga", 0.8346, 0.1683, 0.0002], ["N", 0.1705, 0.6664, 0.0139], ["N", 0.3379, 0.0001, 0.0135], ["N", 0.1682, 0.1664, 0.0146], ["N", 0.3372, 0.501, 0.0143], ["N", 0.5008, 0.8301, 0.0145], ["N", 0.5006, 0.3323, 0.0152], ["N", 0.6702, 0.6643, 0.0155], ["N", 0.835, 0.0022, 0.0148], ["N", 0.6671, 0.1639, 0.0144], ["N", 0.8321, 0.4963, 0.0127], ["N", 0.0021, 0.8346, 0.0149], ["N", 0.0023, 0.3344, 0.0144], ["Ga", 0.1676, 0.6665, 0.0579], ["Ga", 0.3344, 0.0002, 0.0578], ["Ga", 0.1671, 0.1668, 0.0584], ["Ga", 0.3342, 0.5008, 0.0581], ["Ga", 0.4993, 0.8328, 0.0581], ["Ga", 0.5003, 0.3333, 0.0584], ["Ga", 0.6672, 0.6659, 0.0588], ["Ga", 0.8337, 0.0008, 0.0585], ["Ga", 0.6664, 0.1661, 0.058], ["Ga", 0.8328, 0.4991, 0.0574], ["Ga", 0.0001, 0.8334, 0.0584], ["Ga", 0.0002, 0.3337, 0.0582], ["N", 0.0, 0.5, 0.0727], ["N", 0.1667, 0.8333, 0.0727], ["N", 0.0, 0.0, 0.0727], ["N", 0.1667, 0.3333, 0.0727], ["N", 0.3333, 0.6667, 0.0727], ["N", 0.3333, 0.1667, 0.0727], ["N", 0.5, 0.5, 0.0727], ["N", 0.6667, 0.8333, 0.0727], ["N", 0.5, 0.0, 0.0727], ["N", 0.6667, 0.3333, 0.0727], ["N", 0.8333, 0.6667, 0.0727], ["N", 0.8333, 0.1667, 0.0727], ["Ga", 0.0, 0.5, 0.1167], ["Ga", 0.1667, 0.8333, 0.1167], ["Ga", 0.0, 0.0, 0.1167], ["Ga", 0.1667, 0.3333, 0.1167], ["Ga", 0.3333, 0.6667, 0.1167], ["Ga", 0.3333, 0.1667, 0.1167], ["Ga", 0.5, 0.5, 0.1167], ["Ga", 0.6667, 0.8333, 0.1167], ["Ga", 0.5, 0.0, 0.1167], ["Ga", 0.6667, 0.3333, 0.1167], ["Ga", 0.8333, 0.6667, 0.1167], ["Ga", 0.8333, 0.1667, 0.1167], ["N", 0.1667, 0.6667, 0.1311], ["N", 0.3333, 1.0, 0.1311], ["N", 0.1667, 0.1667, 0.1311], ["N", 0.3333, 0.5, 0.1311], ["N", 0.5, 0.8333, 0.1311], ["N", 0.5, 0.3333, 0.1311], ["N", 0.6667, 0.6667, 0.1311], ["N", 0.8333, 1.0, 0.1311], ["N", 0.6667, 0.1667, 0.1311], ["N", 0.8333, 0.5, 0.1311], ["N", 0.0, 0.8333, 0.1311], ["N", 1.0, 0.3333, 0.1311], ["Ga", 0.1667, 0.6667, 0.1751], ["Ga", 0.3333, 1.0, 0.1751], ["Ga", 0.1667, 0.1667, 0.1751], ["Ga", 0.3333, 0.5, 0.1751], ["Ga", 0.5, 0.8333, 0.1751], ["Ga", 0.5, 0.3333, 0.1751], ["Ga", 0.6667, 0.6667, 0.1751], ["Ga", 0.8333, 1.0, 0.1751], ["Ga", 0.6667, 0.1667, 0.1751], ["Ga", 0.8333, 0.5, 0.1751], ["Ga", 0.0, 0.8333, 0.1751], ["Ga", 1.0, 0.3333, 0.1751], ["N", 0.0, 0.5, 0.1895], ["N", 0.1667, 0.8333, 0.1895], ["N", 0.0, 0.0, 0.1895], ["N", 0.1667, 0.3333, 0.1895], ["N", 0.3333, 0.6667, 0.1895], ["N", 0.3333, 0.1667, 0.1895], ["N", 0.5, 0.5, 0.1895], ["N", 0.6667, 0.8333, 0.1895], ["N", 0.5, 0.0, 0.1895], ["N", 0.6667, 0.3333, 0.1895], ["N", 0.8333, 0.6667, 0.1895], ["N", 0.8333, 0.1667, 0.1895], ["Ga", 0.0, 0.5, 0.2334], ["Ga", 0.1667, 0.8333, 0.2334], ["Ga", 0.0, 0.0, 0.2334], ["Ga", 0.1667, 0.3333, 0.2334], ["Ga", 0.3333, 0.6667, 0.2334], ["Ga", 0.3333, 0.1667, 0.2334], ["Ga", 0.5, 0.5, 0.2334], ["Ga", 0.6667, 0.8333, 0.2334], ["Ga", 0.5, 0.0, 0.2334], ["Ga", 0.6667, 0.3333, 0.2334], ["Ga", 0.8333, 0.6667, 0.2334], ["Ga", 0.8333, 0.1667, 0.2334], ["N", 0.1667, 0.6667, 0.2478], ["N", 0.3333, 1.0, 0.2478], ["N", 0.1667, 0.1667, 0.2478], ["N", 0.3333, 0.5, 0.2478], ["N", 0.5, 0.8333, 0.2478], ["N", 0.5, 0.3333, 0.2478], ["N", 0.6667, 0.6667, 0.2478], ["N", 0.8333, 1.0, 0.2478], ["N", 0.6667, 0.1667, 0.2478], ["N", 0.8333, 0.5, 0.2478], ["N", 0.0, 0.8333, 0.2478], ["N", 1.0, 0.3333, 0.2478], ["H", 0.3333, 1.0, 0.2708], ["H", 0.1667, 0.1667, 0.2708], ["H", 0.3333, 0.5, 0.2708], ["H", 0.5, 0.8333, 0.2708], ["H", 0.6667, 0.6667, 0.2708], ["H", 0.6667, 0.1667, 0.2708], ["H", 0.8333, 0.5, 0.2708], ["H", 0.0, 0.8333, 0.2708], ["H", 1.0, 0.3333, 0.2708], ["O", 0.8426, 0.191, 0.959], ["Zr", 0.8536, 0.1562, 0.7421], ["Zr", 0.4243, 0.2454, 0.7561], ["O", 0.1749, 0.337, 0.9595], ["Zr", 0.7645, 0.1183, 0.8142], ["O", 0.4937, 0.3608, 0.7161], ["Ti", 0.8647, 0.1506, 0.9223], ["O", 0.8288, 0.6587, 0.6732], ["O", 0.6642, 0.3373, 0.6732], ["O", 0.2113, 0.2114, 0.7739], ["O", 0.3466, 0.8612, 0.7835], ["O", 0.7745, 0.1501, 0.6704], ["O", 0.0213, 0.0084, 0.9026], ["Ti", 0.6483, 0.1729, 0.6907], ["Zr", 0.696, 0.2936, 0.8752], ["O", 0.0058, 0.8854, 0.8411], ["O", 0.3156, 0.1793, 0.6705], ["O", 0.5087, 0.9622, 0.9581], ["Ti", 0.0257, 0.6778, 0.9393], ["O", 0.3279, 0.484, 0.7141], ["O", 0.6094, 0.2723, 0.96], ["Zr", 0.4325, 0.7213, 0.8021], ["O", 0.176, 0.8312, 0.8682], ["Ti", 0.4894, 0.2125, 0.9296], ["O", 0.7517, 0.6607, 0.8418], ["O", 0.4308, 0.3041, 0.8036], ["O", 0.0307, 0.5151, 0.674], ["O", 0.6757, 0.8249, 0.6744], ["O", 0.6551, 0.6928, 0.9107], ["Zr", 0.8436, 0.8348, 0.9298], ["O", 0.1528, 0.8316, 0.6715], ["O", 0.572, 0.3763, 0.9065], ["Zr", 0.8335, 0.8674, 0.8177], ["O", 0.8734, 0.319, 0.837], ["O", 0.1517, 0.8216, 0.9593], ["O", 0.4313, 0.7481, 0.7516], ["O", 0.8831, 0.9973, 0.7249], ["O", 0.5054, 0.4894, 0.6691], ["O", 0.971, 0.8208, 0.7227], ["Ti", 0.2523, 0.7042, 0.8767], ["O", 0.3518, 0.6562, 0.9559], ["O", 0.9701, 0.9645, 0.6697], ["Ti", 0.5031, 0.9694, 0.7515], ["O", 0.1428, 0.654, 0.9121], ["O", 0.3273, 0.7521, 0.8355], ["O", 0.1204, 0.9019, 0.784], ["O", 0.4964, 0.1373, 0.7814], ["O", 0.8412, 0.2389, 0.8901], ["O", 0.656, 0.6626, 0.7158], ["Zr", 0.1634, 0.1633, 0.9345], ["O", 0.4373, 0.5381, 0.8102], ["Zr", 0.0277, 0.2962, 0.8629], ["Zr", 0.1625, 0.0336, 0.8709], ["Zr", 0.0329, 0.68, 0.7035], ["O", 0.1903, 0.3473, 0.6695], ["Zr", 0.9256, 0.6753, 0.8637], ["O", 0.3119, 0.0501, 0.835], ["O", 0.8202, 0.534, 0.7217], ["O", 0.0223, 0.5195, 0.9578], ["O", 0.5986, 0.3495, 0.842], ["O", 0.7499, 0.9661, 0.9156], ["O", 0.1648, 0.4961, 0.878], ["O", 0.864, 0.692, 0.9587], ["Ti", 0.1447, 0.4472, 0.699], ["O", 0.7427, 0.2319, 0.7258], ["O", 0.4682, 0.1004, 0.7268], ["O", 0.1167, 0.3846, 0.8217], ["Zr", 0.5021, 0.7271, 0.7059], ["Ti", 0.8485, 0.8598, 0.697], ["O", 0.6357, 0.8508, 0.8142], ["Zr", 0.0618, 0.9942, 0.7551], ["Ti", 0.8163, 0.5751, 0.7646], ["Zr", 0.3011, 0.0103, 0.6972], ["O", 0.0395, 0.641, 0.8291], ["O", 0.6782, 0.8155, 0.9617], ["Ti", 0.4858, 0.1743, 0.8211], ["O", 0.3243, 0.1676, 0.9589], ["O", 0.8773, 0.0703, 0.8399], ["Ti", 0.6731, 0.5204, 0.6994], ["O", 0.0311, 0.3079, 0.722], ["O", 0.996, 0.0113, 0.9589], ["O", 0.472, 0.037, 0.6703], ["O", 0.2413, 0.1141, 0.7272], ["O", 0.5683, 0.9371, 0.7156], ["O", 0.2965, 0.1465, 0.9033], ["O", 0.8992, 0.265, 0.7813], ["Zr", 0.6192, 0.5033, 0.8116], ["O", 0.0604, 0.2593, 0.9098], ["O", 0.56, 0.1396, 0.9033], ["Zr", 0.2006, 0.4963, 0.9282], ["Zr", 0.5386, 0.8357, 0.9343], ["O", 0.4097, 0.7655, 0.8965], ["Ti", 0.2133, 0.7019, 0.7562], ["Zr", 0.9944, 0.4663, 0.8021], ["O", 0.3683, 0.682, 0.673], ["Zr", 0.1993, 0.8439, 0.8192], ["O", 0.1634, 0.6014, 0.7207], ["O", 0.6666, 0.0322, 0.7711], ["O", 0.785, 0.6999, 0.7851], ["O", 0.3523, 0.4638, 0.9123], ["O", 0.2077, 0.5842, 0.786], ["O", 0.6113, 0.4501, 0.7658], ["Ti", 0.3567, 0.358, 0.6905], ["O", 0.5281, 0.4955, 0.9601], ["O", 0.9488, 0.747, 0.9065], ["O", 0.9199, 0.0008, 0.7834], ["O", 0.8028, 0.4713, 0.7978], ["Ti", 0.5316, 0.5118, 0.921], ["O", 0.8431, 0.4897, 0.8805], ["O", 0.1743, 0.2125, 0.8499], ["Zr", 0.2534, 0.323, 0.8112], ["O", 0.6074, 0.1214, 0.8377], ["O", 0.2196, 0.8426, 0.7273], ["O", 0.015, 0.6201, 0.7635]]}, "definitions": "The barrier for holes is the channel's valence edge less the insulator's, and that for electrons is the insulator's conduction edge less the channel's. By our own rule, the glass's valence edge passes over one filled level for every 20 anions, which in oxides usually puts it 0.2 to 0.7 eV under the highest, and with nitrogen can put it further. Its conduction edge passes over up to as many empty levels that are spread over fewer than ten atoms.", "run_times": ["r²SCAN and HSE06 on the channel's crystal (4 atoms): 11 s on 16 vCPUs (Intel Xeon).", "melt, quench and vibrations of the glass with PET-MAD, 6 runs (105 atoms): 2,204 to 2,506 s each on 4 vCPUs (AMD EPYC).", "r²SCAN relaxation of the glass in the DFT code, 6 runs (105 atoms): 229 to 558 s each on 16 vCPUs (AMD EPYC).", "levels of the glass in the DFT code, once with HSE06 and twice with dielectric-dependent PBE0, 6 runs (105 atoms): 241 to 384 s each on 16 vCPUs (AMD EPYC).", "melt and quench of the insulator on the channel with PET-MAD, 10 runs (282 atoms): 758 to 1,678 s each on 16 vCPUs (AMD EPYC, Intel Xeon).", "r²SCAN relaxation of the stack in the DFT code, 10 runs (372 atoms): 337 to 527 s each on 16 vCPUs (AMD EPYC, Intel Xeon)."]}